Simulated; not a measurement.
{"formula": "ZrTaCo4", "space_group": "F-43m", "property": "magnetic moments under pressure", "method": {"name": "r²SCAN, from cells of slightly less and more volume with the shape and atoms relaxed, at 0 K", "program": "dft", "known_error": "In our tests of r²SCAN on three strongly magnetic metals, the net moment's fall with pressure was within 12% of the measured one in two of them, but three times too small in YFe₂, and in 29 crystals whose d ln m/d ln V was 1 or more, another meta-GGA found no magnetic order in half, and typically differed by a factor of two in the rest."}, "notes": ["The values leave out spin–orbit coupling.", "The remaining notes are on the crystal's structure and ground state.", "r²SCAN puts the magnetic metals Cr, Fe and Co too low in energy beside many of their compounds, so one that has been made can seem unstable, most of all where that element is among its competing phases.", "r²SCAN can give a metal moments that are too large, or that the real one lacks, and can choose the wrong order."], "structure": {"cell": {"a": 6.844}, "sites": [["Zr", "4a", 0, 0, 0], ["Ta", "4c", 0.25, 0.25, 0.25], ["Co", "16e", 0.6247, 0.6247, 0.6247]], "relaxed_in": "r²SCAN", "starting_structure": "a calculated one from the Materials Project"}, "values": {"log_moment_slope_with_log_volume": 1.56, "hydrostatic_bulk_modulus_GPa": 200}, "ground_state": {"method": "r²SCAN", "program": "dft", "energy_above_hull_meV_per_atom": 96, "magnetic_order": "ferromagnetic"}, "notes_on_the_results": {"notes": ["With 2% less and more volume (steps of 0.02 in ln V), and the shape and atoms relaxed, in the same magnetic order, the pressure changes by +4.18 and −3.81 GPa, which is a bulk modulus of 200 GPa.", "The integral of the spin density's size, which is 1.10 μB per atom, changes by −3.05% when squeezed and by +3.20% when stretched, so d ln m/d ln V is 1.56. The net moment changes by −0.050 and +0.051 μB per formula unit."]}, "run_times": {"this_property": ["r²SCAN relaxation in a fixed cell, 3 runs (6 atoms, 10×10×10 k-mesh, spin-polarised): from 6 s (1 step) to 16 s (3 steps) on 16 vCPUs, summing to 31 s."]}}